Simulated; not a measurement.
{"pair": "Hg–Bi", "atomic_numbers": [80, 83], "series": ["Short-range repulsion between Hg and another atom", "Short-range repulsion between Bi and another atom"], "about": "The energy of two neutral atoms as they're pushed together, over that of the separate atoms in the same method. It sets how an ion scatters and slows in plasma etching, sputtering and implantation. Each value is that of the lowest electronic state found with the nuclei at rest. A real collision can be too fast to stay in that state, and can eject electrons, and in a solid the neighbours change the last few eV.", "method": "All-electron calculations in PySCF, spin-unrestricted, with scalar relativity (spin-free X2C), Gaussian nuclei, density fitting and no spin–orbit coupling. The basis is Dyall's uncontracted all-electron triple-zeta one, to which we added even-tempered diffuse functions, and d and f functions in its gaps. It has no counterpoise correction. Of the functionals, r²SCAN is the main one, and only ωB97M-V has a term for dispersion.", "search": "At each distance r²SCAN searched the spins and the numbers of filled σ, π, δ and φ orbitals, in the like double-zeta basis, with real orbitals and the symmetry C2v. It moved one electron at a time, tried the neighbouring distances' configurations and orbitals, and tried opposite spins on the two atoms. The other methods ranked up to twelve of its configurations within 2 eV of its lowest, in that basis. Its own lowest few and each of theirs were then run in the triple-zeta basis, where each method gives its lowest. They all start from r²SCAN's orbitals, so they can miss a state that it puts higher or lacks, as where Hartree–Fock would part the two spins further, or slide into another of the same symmetry. No solution's stability was tested, so one may be a saddle point, and too high. For each free atom, up to eight within 2 eV were run in every method. A d-block atom was also run from every high-spin filling of its s and d orbitals, and of their hybrids. Under about 100 eV, Hartree–Fock then made a like search of its own for the pair, and gives the lower of its two results. MP2 and CCSD(T) weren't run on that search's states.", "correlated_methods": "CCSD(T) is unrestricted MP2 in the triple-zeta basis, plus the difference between CCSD(T) and MP2 in the double-zeta one, without its highest empty orbitals. For the pair it's the lowest over the configurations that are lowest in r²SCAN, ωB97M-V or MP2. A run with an amplitude over 0.6 has broken down, and isn't counted, for the pair or for an atom. CCSD(T) also needs the same Hartree–Fock determinant in both bases. So under 100 eV it isn't given where a jump in the difference between their MP2 correlation energies suggests otherwise, as at about 0.2% of points. MP2 and CCSD(T) correlate the outer 27 of the 163 electrons, and are given only at distances where a gap still lies between those and the rest. In MP2 tests of four heavy pairs that freeze shallow shells, that raised the repulsion by up to 4% at 20 to 110 eV, and by up to 16% at a few eV.", "formulas": "ZBL, Kr–C and Molière aren't calculations of this pair. They're the general screened Coulomb formulas that simulators of sputtering and implantation use, with the last two on Firsov's screening length, as in SDTrimSP's manual (Mutzke et al., report IPP 2019-02).", "numerical_checks": "A sample of 89 pairs was searched again, about twice as widely. Atoms with open d shells are the hardest to search, and there is one such atom in 39 of those pairs, and two in 14. Of the sample's 1845 distances, the second search was over 0.05 eV lower at 5 (at worst by 0.08 eV, for Mg–La at 2.2 Å, or 4% of its energy of 2.11 eV), and the first at 4 (at worst by 0.12 eV, for Br–Zr at 2 Å, or 7.1% of its energy of -1.67 eV). At 24 test geometries of 12 pairs, a much finer grid, exact integrals on the same density, and dropping fewer nearly dependent functions each moved r²SCAN's repulsion by at most 0.004 eV, and at most 0.7%.", "lab_check": "This sort of pair hasn't been checked against measurements, which we have only for pairs of noble gases. Pairs of noble gases missed our check against 26 curves of 14 pairs, which were fitted to the scattering of fast beams between 1954 and 1974, and mostly come from one review (Leonas, Sov. Phys. Usp. 15, 266 (1973)). At the middles of those curves, from 0.4 to 78 eV, r²SCAN's closest approach is off by a mean 5.4% (the mark was 5%, the signed mean is +3.7% and the worst 13%), CCSD(T)'s by 5.4% and the ZBL formula's by 9.7%. In its changes between pairs, of a mean 0.61 Å, r²SCAN is off by 21% (the mark was a third), with the right sign in 219 of the 222 over 0.1 Å.", "doubts": ["All the methods lack spin–orbit coupling, which is strong in Bi. In rough tests of six pairs with W, Pt, Pb or Bi (smeared r²SCAN without spin, in the double-zeta basis), it raised the repulsion by 8 to 48% at 2 to 5 eV, and moved it by up to 5% near 35 eV, and by at most 0.6% over 200 eV. So the last few eV are probably too low, and the free atom's spin needn't be the real one's."], "free_atoms_in_r²SCAN": {"Hg": {"spin": 0, "highest_filled_level_eV": -7.01}, "Bi": {"spin": 3, "highest_filled_level_eV": -5.56}}, "energies_eV": [{"distance_Å": 0.45, "r²SCAN": 8522.9, "LDA": 8500.3, "PBE0": 8515.9, "ωB97M-V": 8520.4, "Hartree–Fock": 8531.7, "ZBL": 9885.3, "Kr–C": 7954.4, "Molière": 10277.6}, {"distance_Å": 0.5, "r²SCAN": 5973.3, "LDA": 5954.4, "PBE0": 5967.6, "ωB97M-V": 5971.5, "Hartree–Fock": 5980.6, "ZBL": 7062.4, "Kr–C": 5582.5, "Molière": 7406.0}, {"distance_Å": 0.6, "r²SCAN": 3197.6, "LDA": 3183.5, "PBE0": 3194.1, "ωB97M-V": 3197.3, "Hartree–Fock": 3206.0, "ZBL": 3800.9, "Kr–C": 2901.2, "Molière": 3965.9}, {"distance_Å": 0.7, "r²SCAN": 1838.3, "LDA": 1826.8, "PBE0": 1836.0, "ωB97M-V": 1838.5, "Hartree–Fock": 1847.7, "ZBL": 2157.5, "Kr–C": 1588.7, "Molière": 2186.9}, {"distance_Å": 0.8, "r²SCAN": 1098.0, "LDA": 1088.7, "PBE0": 1096.3, "ωB97M-V": 1098.3, "Hartree–Fock": 1105.8, "ZBL": 1275.0, "Kr–C": 902.0, "Molière": 1231.4}, {"distance_Å": 0.9, "r²SCAN": 677.7, "LDA": 670.4, "PBE0": 676.5, "ωB97M-V": 678.1, "Hartree–Fock": 684.4, "MP2": 679.9, "CCSD(T)": 681.1, "ZBL": 778.6, "Kr–C": 525.3, "Molière": 704.4}, {"distance_Å": 1.0, "r²SCAN": 429.6, "LDA": 423.6, "PBE0": 428.9, "ωB97M-V": 430.2, "Hartree–Fock": 436.3, "MP2": 431.5, "CCSD(T)": 432.8, "ZBL": 489.0, "Kr–C": 311.5, "Molière": 408.0}, {"distance_Å": 1.1, "r²SCAN": 276.5, "LDA": 271.6, "PBE0": 276.0, "ωB97M-V": 276.9, "Hartree–Fock": 282.3, "MP2": 277.3, "CCSD(T)": 278.7, "ZBL": 314.8, "Kr–C": 187.3, "Molière": 238.7}, {"distance_Å": 1.2, "r²SCAN": 179.8, "LDA": 175.9, "PBE0": 179.5, "ωB97M-V": 180.1, "Hartree–Fock": 184.6, "MP2": 180.1, "CCSD(T)": 181.3, "ZBL": 207.3, "Kr–C": 113.8, "Molière": 140.8}, {"distance_Å": 1.3, "r²SCAN": 118.1, "LDA": 114.8, "PBE0": 117.8, "ωB97M-V": 118.2, "Hartree–Fock": 121.7, "MP2": 117.9, "CCSD(T)": 119.0, "ZBL": 139.3, "Kr–C": 69.68, "Molière": 83.67}, {"distance_Å": 1.4, "r²SCAN": 77.19, "LDA": 74.43, "PBE0": 76.99, "ωB97M-V": 77.34, "Hartree–Fock": 80.37, "MP2": 76.76, "CCSD(T)": 77.68, "ZBL": 95.27, "Kr–C": 42.97, "Molière": 50.0}, {"distance_Å": 1.5, "r²SCAN": 50.62, "LDA": 48.3, "PBE0": 50.51, "ωB97M-V": 50.77, "Hartree–Fock": 53.39, "MP2": 50.1, "CCSD(T)": 50.93, "ZBL": 66.23, "Kr–C": 26.64, "Molière": 30.04}, {"distance_Å": 1.6, "r²SCAN": 33.26, "LDA": 31.26, "PBE0": 33.21, "ωB97M-V": 33.4, "Hartree–Fock": 35.76, "MP2": 32.74, "CCSD(T)": 33.48, "ZBL": 46.7, "Kr–C": 16.6, "Molière": 18.12}, {"distance_Å": 1.8, "r²SCAN": 14.32, "LDA": 12.78, "PBE0": 14.35, "ωB97M-V": 14.45, "Hartree–Fock": 16.48, "MP2": 13.92, "CCSD(T)": 14.5, "ZBL": 24.05, "Kr–C": 6.516, "Molière": 6.672}, {"distance_Å": 2.0, "r²SCAN": 6.092, "LDA": 4.84, "PBE0": 6.129, "ωB97M-V": 6.178, "Hartree–Fock": 7.973, "MP2": 5.859, "CCSD(T)": 6.275, "ZBL": 12.85, "Kr–C": 2.591, "Molière": 2.487}, {"distance_Å": 2.2, "r²SCAN": 2.577, "LDA": 1.528, "PBE0": 2.597, "ωB97M-V": 2.611, "Hartree–Fock": 3.979, "MP2": 2.49, "CCSD(T)": 2.764, "ZBL": 7.054, "Kr–C": 1.041, "Molière": 0.937}, {"distance_Å": 2.4, "r²SCAN": 1.101, "LDA": 0.277, "PBE0": 1.172, "ωB97M-V": 1.157, "Hartree–Fock": 1.993, "MP2": 1.207, "CCSD(T)": 1.359, "ZBL": 3.948, "Kr–C": 0.422, "Molière": 0.356}, {"distance_Å": 2.6, "r²SCAN": 0.309, "LDA": -0.124, "PBE0": 0.403, "ωB97M-V": 0.444, "Hartree–Fock": 1.062, "MP2": 0.569, "CCSD(T)": 0.587, "ZBL": 2.241, "Kr–C": 0.172, "Molière": 0.136}, {"distance_Å": 2.8, "r²SCAN": -0.014, "LDA": -0.363, "PBE0": 0.066, "ωB97M-V": 0.104, "Hartree–Fock": 0.621, "MP2": 0.226, "CCSD(T)": 0.228, "ZBL": 1.286, "Kr–C": 0.071, "Molière": 0.052}, {"distance_Å": 3.0, "r²SCAN": -0.125, "LDA": -0.408, "PBE0": -0.059, "ωB97M-V": -0.03, "Hartree–Fock": 0.398, "MP2": 0.068, "CCSD(T)": 0.072, "ZBL": 0.744, "Kr–C": 0.029, "Molière": 0.02}], "closest_approach": {"about": "The turning point of a head-on collision with that energy in the centre-of-mass frame, by interpolating each method's energies.", "values": [{"energy_eV": 1, "distance_Å": {"r²SCAN": 2.419, "LDA": 2.261, "PBE0": 2.434, "ωB97M-V": 2.433, "Hartree–Fock": 2.621, "MP2": 2.452, "CCSD(T)": 2.477, "ZBL": 2.891, "Kr–C": 2.209, "Molière": 2.187}, "formulas'_errors_in_%_of_r²SCAN's_distance": {"ZBL": 19.5, "Kr–C": -8.7, "Molière": -9.6}, "of_the_methods_but_Hartree–Fock": {"spread_in_%_of_r²SCAN's_distance": 8.9, "against_ZBL": "all stop the atoms closer together"}}, {"energy_eV": 3, "distance_Å": {"r²SCAN": 2.164, "LDA": 2.088, "PBE0": 2.165, "ωB97M-V": 2.167, "Hartree–Fock": 2.281, "MP2": 2.154, "CCSD(T)": 2.179, "ZBL": 2.496, "Kr–C": 1.968, "Molière": 1.962}, "formulas'_errors_in_%_of_r²SCAN's_distance": {"ZBL": 15.3, "Kr–C": -9.1, "Molière": -9.4}, "of_the_methods_but_Hartree–Fock": {"spread_in_%_of_r²SCAN's_distance": 4.2, "against_ZBL": "all stop the atoms closer together"}}, {"energy_eV": 10, "distance_Å": {"r²SCAN": 1.884, "LDA": 1.853, "PBE0": 1.885, "ωB97M-V": 1.887, "Hartree–Fock": 1.936, "MP2": 1.877, "CCSD(T)": 1.889, "ZBL": 2.083, "Kr–C": 1.708, "Molière": 1.719}, "formulas'_errors_in_%_of_r²SCAN's_distance": {"ZBL": 10.5, "Kr–C": -9.4, "Molière": -8.8}, "of_the_methods_but_Hartree–Fock": {"spread_in_%_of_r²SCAN's_distance": 1.9, "against_ZBL": "all stop the atoms closer together"}}, {"energy_eV": 30, "distance_Å": {"r²SCAN": 1.624, "LDA": 1.609, "PBE0": 1.624, "ωB97M-V": 1.625, "Hartree–Fock": 1.644, "MP2": 1.62, "CCSD(T)": 1.626, "ZBL": 1.732, "Kr–C": 1.475, "Molière": 1.5}, "formulas'_errors_in_%_of_r²SCAN's_distance": {"ZBL": 6.6, "Kr–C": -9.2, "Molière": -7.6}, "of_the_methods_but_Hartree–Fock": {"spread_in_%_of_r²SCAN's_distance": 1.0, "against_ZBL": "all stop the atoms closer together"}}, {"energy_eV": 100, "distance_Å": {"r²SCAN": 1.339, "LDA": 1.332, "PBE0": 1.339, "ωB97M-V": 1.339, "Hartree–Fock": 1.347, "MP2": 1.338, "CCSD(T)": 1.341, "ZBL": 1.387, "Kr–C": 1.226, "Molière": 1.266}, "formulas'_errors_in_%_of_r²SCAN's_distance": {"ZBL": 3.6, "Kr–C": -8.4, "Molière": -5.5}, "of_the_methods_but_Hartree–Fock": {"spread_in_%_of_r²SCAN's_distance": 0.7, "against_ZBL": "all stop the atoms closer together"}}, {"energy_eV": 300, "distance_Å": {"r²SCAN": 1.081, "LDA": 1.077, "PBE0": 1.081, "ωB97M-V": 1.082, "Hartree–Fock": 1.086, "MP2": 1.082, "CCSD(T)": 1.083, "ZBL": 1.111, "Kr–C": 1.007, "Molière": 1.057}, "formulas'_errors_in_%_of_r²SCAN's_distance": {"ZBL": 2.8, "Kr–C": -6.8, "Molière": -2.2}, "of_the_methods_but_Hartree–Fock": {"spread_in_%_of_r²SCAN's_distance": 0.5, "against_ZBL": "all stop the atoms closer together"}}, {"energy_eV": 1000, "distance_Å": {"r²SCAN": 0.819, "LDA": 0.817, "PBE0": 0.819, "ωB97M-V": 0.819, "Hartree–Fock": 0.82, "ZBL": 0.848, "Kr–C": 0.781, "Molière": 0.837}, "formulas'_errors_in_%_of_r²SCAN's_distance": {"ZBL": 3.6, "Kr–C": -4.6, "Molière": 2.2}, "of_the_methods_but_Hartree–Fock": {"spread_in_%_of_r²SCAN's_distance": 0.2, "against_ZBL": "all stop the atoms closer together"}}, {"energy_eV": 3000, "distance_Å": {"r²SCAN": 0.611, "LDA": 0.61, "PBE0": 0.611, "ωB97M-V": 0.611, "Hartree–Fock": 0.611, "ZBL": 0.641, "Kr–C": 0.595, "Molière": 0.646}, "formulas'_errors_in_%_of_r²SCAN's_distance": {"ZBL": 4.9, "Kr–C": -2.7, "Molière": 5.8}, "of_the_methods_but_Hartree–Fock": {"spread_in_%_of_r²SCAN's_distance": 0.1, "against_ZBL": "all stop the atoms closer together"}}]}, "momentum_transfer_cross_section": {"about": "The classical scattering integral of 1 − cos θ over the impact area, at that energy in the centre-of-mass frame, by our own quadrature. A calculated curve counts only where it's positive, so the pair's attraction is left out. The nuclear stopping is the energy that the moving atom loses to one at rest, integrated over the impact area, and so is that area times half its loss in a head-on collision. It's for the elements' mean masses, and leaves out electronic stopping.", "values": [{"energy_eV": 100, "area_Å²": {"r²SCAN": 6.33, "LDA": 6.26, "PBE0": 6.32, "ωB97M-V": 6.33, "Hartree–Fock": 6.4, "MP2": 6.31, "CCSD(T)": 6.33, "ZBL": 6.88, "Kr–C": 5.26, "Molière": 5.55}, "formulas'_errors_in_%_of_r²SCAN's_area": {"ZBL": 8.7, "Kr–C": -16.9, "Molière": -12.4}, "nuclear_stopping": {"Hg on Bi": {"energy_in_the_laboratory_eV": 196, "eV_Å²": {"r²SCAN": 620.0, "ZBL": 674.0}}, "Bi on Hg": {"energy_in_the_laboratory_eV": 204, "eV_Å²": {"r²SCAN": 646.0, "ZBL": 702.0}}}}, {"energy_eV": 300, "area_Å²": {"r²SCAN": 4.25, "LDA": 4.22, "PBE0": 4.24, "ωB97M-V": 4.25, "Hartree–Fock": 4.28, "MP2": 4.25, "CCSD(T)": 4.26, "ZBL": 4.48, "Kr–C": 3.63, "Molière": 3.94}, "formulas'_errors_in_%_of_r²SCAN's_area": {"ZBL": 5.4, "Kr–C": -14.6, "Molière": -7.2}, "nuclear_stopping": {"Hg on Bi": {"energy_in_the_laboratory_eV": 588, "eV_Å²": {"r²SCAN": 1250.0, "ZBL": 1320.0}}, "Bi on Hg": {"energy_in_the_laboratory_eV": 613, "eV_Å²": {"r²SCAN": 1300.0, "ZBL": 1370.0}}}}, {"energy_eV": 1000, "area_Å²": {"r²SCAN": 2.52, "LDA": 2.5, "PBE0": 2.51, "ωB97M-V": 2.52, "Hartree–Fock": 2.53, "ZBL": 2.67, "Kr–C": 2.25, "Molière": 2.54}, "formulas'_errors_in_%_of_r²SCAN's_area": {"ZBL": 6.1, "Kr–C": -10.6, "Molière": 1.1}, "nuclear_stopping": {"Hg on Bi": {"energy_in_the_laboratory_eV": 1960, "eV_Å²": {"r²SCAN": 2460.0, "ZBL": 2610.0}}, "Bi on Hg": {"energy_in_the_laboratory_eV": 2042, "eV_Å²": {"r²SCAN": 2570.0, "ZBL": 2720.0}}}}, {"energy_eV": 3000, "area_Å²": {"r²SCAN": 1.44, "LDA": 1.44, "PBE0": 1.44, "ωB97M-V": 1.44, "Hartree–Fock": 1.45, "ZBL": 1.57, "Kr–C": 1.35, "Molière": 1.57}, "formulas'_errors_in_%_of_r²SCAN's_area": {"ZBL": 8.6, "Kr–C": -6.8, "Molière": 9.1}, "nuclear_stopping": {"Hg on Bi": {"energy_in_the_laboratory_eV": 5880, "eV_Å²": {"r²SCAN": 4240.0, "ZBL": 4610.0}}, "Bi on Hg": {"energy_in_the_laboratory_eV": 6125, "eV_Å²": {"r²SCAN": 4420.0, "ZBL": 4800.0}}}}]}, "electronic_states": {"about": "In r²SCAN. The screening is the energy as a share of the bare nuclei's repulsion. The spin is the excess of electrons with one spin over those with the other, or 2S. Where S² is well over S(S + 1), the determinant mixes several spin states, and its spin needn't be the true ground state's. Other methods' spins are given where their lowest configuration's differs. A dipole is positive if the second atom's end is. The next configuration's energy is over the lowest's, and is given only where one that was run lies within 1 eV. It has to differ in its numbers of σ, π, δ or φ electrons, or of doubly filled orbitals.", "values": [{"distance_Å": 0.45, "screening": 0.0401, "electrons": "54 σ, 64 π, 33 δ, 12 φ", "spin": 1, "S²": 0.75, "highest_filled_level_eV": -2.3, "dipole_D": 0.59, "starts_tried": 12}, {"distance_Å": 0.5, "screening": 0.0312, "electrons": "54 σ, 65 π, 32 δ, 12 φ", "spin": 1, "S²": 0.76, "highest_filled_level_eV": -1.92, "dipole_D": 1.64, "next_configuration_eV": 0.35, "starts_tried": 16}, {"distance_Å": 0.6, "screening": 0.0201, "electrons": "54 σ, 66 π, 32 δ, 11 φ", "spin": 3, "S²": 3.75, "highest_filled_level_eV": -3.13, "dipole_D": 1.4, "starts_tried": 27}, {"distance_Å": 0.7, "screening": 0.0135, "electrons": "54 σ, 68 π, 32 δ, 9 φ", "spin": 1, "S²": 0.75, "highest_filled_level_eV": -2.92, "dipole_D": 1.45, "starts_tried": 17}, {"distance_Å": 0.8, "screening": 0.00919, "electrons": "55 σ, 68 π, 32 δ, 8 φ", "spin": 1, "S²": 0.75, "highest_filled_level_eV": -1.92, "dipole_D": -0.91, "next_configuration_eV": 0.34, "starts_tried": 11}, {"distance_Å": 0.9, "screening": 0.00638, "electrons": "55 σ, 68 π, 32 δ, 8 φ", "spin": 1, "S²": 0.75, "highest_filled_level_eV": -1.92, "dipole_D": -3.25, "next_configuration_eV": 0.69, "starts_tried": 9}, {"distance_Å": 1.0, "screening": 0.00449, "electrons": "55 σ, 68 π, 32 δ, 8 φ", "spin": 1, "S²": 0.75, "highest_filled_level_eV": -1.97, "dipole_D": -0.64, "starts_tried": 8}, {"distance_Å": 1.1, "screening": 0.00318, "electrons": "55 σ, 68 π, 32 δ, 8 φ", "spin": 1, "S²": 0.75, "highest_filled_level_eV": -4.15, "dipole_D": 0.96, "starts_tried": 7}, {"distance_Å": 1.2, "screening": 0.00226, "electrons": "55 σ, 68 π, 32 δ, 8 φ", "spin": 1, "S²": 0.75, "highest_filled_level_eV": -6.24, "dipole_D": 0.73, "starts_tried": 6}, {"distance_Å": 1.3, "screening": 0.00161, "electrons": "55 σ, 68 π, 32 δ, 8 φ", "spin": 1, "S²": 0.76, "highest_filled_level_eV": -5.82, "dipole_D": 0.34, "next_configuration_eV": 0.01, "starts_tried": 6}, {"distance_Å": 1.4, "screening": 0.00113, "electrons": "56 σ, 67 π, 32 δ, 8 φ", "spin": 1, "S²": 0.75, "highest_filled_level_eV": -5.47, "dipole_D": 0.13, "starts_tried": 6}, {"distance_Å": 1.5, "screening": 0.000794, "electrons": "56 σ, 67 π, 32 δ, 8 φ", "spin": 1, "S²": 0.75, "highest_filled_level_eV": -5.19, "dipole_D": -0.2, "starts_tried": 9}, {"distance_Å": 1.6, "screening": 0.000556, "electrons": "56 σ, 67 π, 32 δ, 8 φ", "spin": 1, "S²": 0.75, "highest_filled_level_eV": -4.99, "dipole_D": -0.49, "starts_tried": 10}, {"distance_Å": 1.8, "screening": 0.00027, "electrons": "56 σ, 67 π, 32 δ, 8 φ", "spin": 1, "S²": 0.75, "highest_filled_level_eV": -4.73, "dipole_D": -0.93, "starts_tried": 10}, {"distance_Å": 2.0, "screening": 0.000127, "electrons": "56 σ, 67 π, 32 δ, 8 φ", "spin": 1, "S²": 0.75, "highest_filled_level_eV": -4.55, "dipole_D": -1.26, "next_configuration_eV": 0.81, "starts_tried": 10}, {"distance_Å": 2.2, "screening": 5.93e-05, "electrons": "56 σ, 67 π, 32 δ, 8 φ", "spin": 1, "S²": 0.76, "highest_filled_level_eV": -4.4, "dipole_D": -1.54, "spin_in_other_methods": {"Hartree–Fock": 3}, "next_configuration_eV": 0.33, "starts_tried": 13}, {"distance_Å": 2.4, "screening": 2.76e-05, "electrons": "57 σ, 66 π, 32 δ, 8 φ", "spin": 3, "S²": 3.76, "highest_filled_level_eV": -4.26, "dipole_D": 0.73, "spin_in_other_methods": {"LDA": 1, "PBE0": 1, "ωB97M-V": 1, "MP2": 1, "CCSD(T)": 1}, "next_configuration_eV": 0.08, "starts_tried": 13}, {"distance_Å": 2.6, "screening": 8.39e-06, "electrons": "57 σ, 66 π, 32 δ, 8 φ", "spin": 3, "S²": 3.77, "highest_filled_level_eV": -4.47, "dipole_D": 0.56, "next_configuration_eV": 0.42, "starts_tried": 12}, {"distance_Å": 2.8, "screening": -4.2e-07, "electrons": "57 σ, 66 π, 32 δ, 8 φ", "spin": 3, "S²": 3.77, "highest_filled_level_eV": -4.67, "dipole_D": 0.41, "next_configuration_eV": 0.72, "starts_tried": 12}, {"distance_Å": 3.0, "screening": -3.93e-06, "electrons": "57 σ, 66 π, 32 δ, 8 φ", "spin": 3, "S²": 3.77, "highest_filled_level_eV": -4.85, "dipole_D": 0.29, "next_configuration_eV": 0.95, "starts_tried": 11}]}, "convergence_with_the_basis": [{"distance_Å": 0.6, "r²SCAN_eV": {"double_zeta": 3252.8, "triple_zeta": 3197.6, "quadruple_zeta": 3185.1}, "triple_over_quadruple_in_%": 0.4}, {"distance_Å": 1.1, "r²SCAN_eV": {"double_zeta": 282.9, "triple_zeta": 276.5, "quadruple_zeta": 274.9}, "triple_over_quadruple_in_%": 0.6}, {"distance_Å": 1.6, "r²SCAN_eV": {"double_zeta": 34.02, "triple_zeta": 33.26, "quadruple_zeta": 33.07}, "triple_over_quadruple_in_%": 0.6}, {"distance_Å": 2.2, "r²SCAN_eV": {"double_zeta": 2.708, "triple_zeta": 2.577, "quadruple_zeta": 2.538}, "triple_over_quadruple_in_%": 1.6}], "against_VASP": {"about": "How close VASP's PAW files can come. These are other runs than those above: r²SCAN without spin and with Fermi smearing of 0.3 eV, for the pair and its atoms, so that both codes treat spin and occupations alike. The values are free energies. VASP had its PBE-made files, a cubic box of 11 Å and the stated cutoff. Its error is against PySCF with all electrons, and includes those of its frozen cores, its overlapping spheres, its cutoff and its box, and that of PySCF's basis. The box's reached 3.5% in tests with Cs, at 3 eV. VASP's error is given as a percentage only where the all-electron repulsion is over 3 eV. A null is a run that didn't converge or finish, as VASP's may not where its spheres overlap far.", "values": [{"distance_Å": 1.2, "all_electrons_eV": 179.2, "VASP_eV": {"Hg and Bi at 400 eV": 57.38, "Hg and Bi_d at 400 eV": 124.9, "Hg_sv_GW and Bi_sv_GW at 900 eV": 183.9}, "error_in_%": {"Hg and Bi at 400 eV": -68.0, "Hg and Bi_d at 400 eV": -30.3, "Hg_sv_GW and Bi_sv_GW at 900 eV": 2.6}}, {"distance_Å": 1.3, "all_electrons_eV": 116.9, "VASP_eV": {"Hg and Bi at 400 eV": 44.16, "Hg and Bi_d at 400 eV": 87.06, "Hg_sv_GW and Bi_sv_GW at 900 eV": 120.2}, "error_in_%": {"Hg and Bi at 400 eV": -62.2, "Hg and Bi_d at 400 eV": -25.5, "Hg_sv_GW and Bi_sv_GW at 900 eV": 2.9}}, {"distance_Å": 1.4, "all_electrons_eV": 76.11, "VASP_eV": {"Hg and Bi at 400 eV": 34.15, "Hg and Bi_d at 400 eV": 60.79, "Hg_sv_GW and Bi_sv_GW at 900 eV": 78.48}, "error_in_%": {"Hg and Bi at 400 eV": -55.1, "Hg and Bi_d at 400 eV": -20.1, "Hg_sv_GW and Bi_sv_GW at 900 eV": 3.1}}, {"distance_Å": 1.5, "all_electrons_eV": 49.54, "VASP_eV": {"Hg and Bi at 400 eV": 26.21, "Hg and Bi_d at 400 eV": 42.23, "Hg_sv_GW and Bi_sv_GW at 900 eV": 50.95}, "error_in_%": {"Hg and Bi at 400 eV": -47.1, "Hg and Bi_d at 400 eV": -14.8, "Hg_sv_GW and Bi_sv_GW at 900 eV": 2.8}}, {"distance_Å": 1.6, "all_electrons_eV": 32.17, "VASP_eV": {"Hg and Bi at 400 eV": 19.77, "Hg and Bi_d at 400 eV": 29.03, "Hg_sv_GW and Bi_sv_GW at 900 eV": 32.9}, "error_in_%": {"Hg and Bi at 400 eV": -38.6, "Hg and Bi_d at 400 eV": -9.8, "Hg_sv_GW and Bi_sv_GW at 900 eV": 2.3}}, {"distance_Å": 1.8, "all_electrons_eV": 13.24, "VASP_eV": {"Hg and Bi at 400 eV": 10.36, "Hg and Bi_d at 400 eV": 13.08, "Hg_sv_GW and Bi_sv_GW at 900 eV": 13.44}, "error_in_%": {"Hg and Bi at 400 eV": -21.7, "Hg and Bi_d at 400 eV": -1.2, "Hg_sv_GW and Bi_sv_GW at 900 eV": 1.5}}, {"distance_Å": 2.0, "all_electrons_eV": 5.011, "VASP_eV": {"Hg and Bi at 400 eV": 4.649, "Hg and Bi_d at 400 eV": 5.246, "Hg_sv_GW and Bi_sv_GW at 900 eV": 5.083}, "error_in_%": {"Hg and Bi at 400 eV": -7.2, "Hg and Bi_d at 400 eV": 4.7, "Hg_sv_GW and Bi_sv_GW at 900 eV": 1.4}}, {"distance_Å": 2.2, "all_electrons_eV": 1.492, "VASP_eV": {"Hg and Bi at 400 eV": 1.562, "Hg and Bi_d at 400 eV": 1.629, "Hg_sv_GW and Bi_sv_GW at 900 eV": 1.526}}, {"distance_Å": 2.4, "all_electrons_eV": 0.063, "VASP_eV": {"Hg and Bi at 400 eV": 0.128, "Hg and Bi_d at 400 eV": 0.131, "Hg_sv_GW and Bi_sv_GW at 900 eV": 0.085}}]}, "run_times": ["a free atom's levels in PySCF, in r²SCAN and then Hartree–Fock, to choose its frozen core, 2 runs (1 atoms): 8 to 11 s each on 16 vCPUs (AMD EPYC, Intel Xeon).", "all-electron runs of a free atom in PySCF: a search of its configurations in r²SCAN, and then LDA, PBE0, ωB97M-V, Hartree–Fock, MP2 and CCSD(T), 2 runs (1 atoms): 48 to 89 s each on 16 vCPUs (AMD EPYC, Intel Xeon).", "all-electron runs of the pair at each distance in PySCF: a search of its configurations in r²SCAN, and then LDA, PBE0, ωB97M-V, Hartree–Fock, MP2 and CCSD(T) (2 atoms): 11,796 s on 32 vCPUs (AMD EPYC).", "a search of the pair's configurations, in all-electron Hartree–Fock in PySCF (2 atoms): 3,273 s on 32 vCPUs (AMD EPYC).", "all-electron r²SCAN single points without spin in PySCF, of the pair and its atoms (2 atoms): 606 s on 16 vCPUs (AMD EPYC)."]}